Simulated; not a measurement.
{"film": "amorphous SiO₂ of ordinary density, built by bond switching", "guest": "Ge", "method": "Plane-wave PAW DFT in our DFT code, at Γ, in fixed periodic cells with one added atom of the guest. Many starts were proposed by a learned potential, and r²SCAN found every structure here, with a cutoff of 330 eV, coarse grids and a held total spin. Energies are single points at those structures, with a free spin and the program's search for lower electronic states, in r²SCAN, r²SCAN+rVV10 and PBEsol at 570 eV, and in HSE06 and DD-PBE0 at 510 eV. (The cutoffs are smooth, and the program's warnings quote their upper ends, 10% higher.) Another method may prefer another site, spin or path than r²SCAN's. DD-PBE0 is PBE0 with 1/ε∞ of exact exchange, here 0.47. A full shell with a wide gap was tested for a magnetic state only in r²SCAN. There is no spin–orbit coupling, and no thermal or zero-point term. A cell's highest filled and lowest empty Kohn–Sham levels are given where they lie at the guest, shifted for its images, which can put them outside the gap.", "cells": "The film is modelled by 5 periodic cells, with no surface, which were chosen from 12 for a low energy and a wide gap. Each was built from chosen groups, with no dangling bond, by Wooten, Winer and Weaire's bond switching on our own rough springs, at a chosen 2.2 g/cm³, so its chemistry is assumed, and a deposited film has more defects. The learned potential PET-MAD-S 1.6 then relaxed each, with or without a brief anneal, and kept whichever of 50 or more local disturbances lowered it, and r²SCAN+rVV10 relaxed it to zero stress. This record uses 2 of them.", "check_against_measurements": "We found no measured energy of solution or charge level to check these against. Ten ions' bonds in silica, two silicate glasses and As₂Se₃ were a mean of 3.7% from those in X-ray absorption, and mostly too long, which missed our mark of 3%. The measured ions have compensating charges nearby, which these lack, and six are in a glass of another composition.", "known_errors": "Cells scatter by a median 0.14 eV, and in 10 trials another seed's first search moved the stablest energy by a mean of 0.15 eV (each about 6% of a typical one), and at worst by 0.65 eV. In cells four times as large, 9 energies at charge +1 moved by a mean of 0.02 eV (about 1%), 16 at +2 by 0.10 eV (2%), and 10 at higher charges by 0.25 eV (5%), and at worst by 0.53 eV. About a tenth of charged sites have a potential that is centred away from the guest, and can be further off. VASP's r²SCAN, at the same structures, differed from 21 energies of solution by a mean of 0.04 eV (1.5%). A search twice as hard found a site over 0.1 eV lower for 16 of 81 charges, and ended that much higher for 3. Real films have rarer and deeper sites, and other defects, than a few small cells do, and their density may differ.", "film_alone": {"atoms_in_a_cell": {"Si": 36, "O": 72}, "density_g_per_cm3": 2.27, "r²SCAN_permittivity_at_Γ_as_a_median_of_three_cells": {"static": 3.81, "optical": 2.13}, "gap_at_Γ_eV": {"r²SCAN": 6.45, "r²SCAN+rVV10": 6.32, "PBEsol": 5.72, "HSE06": 7.55, "DD-PBE0": 10.63}}, "definitions": "An energy of solution is that of moving one atom from its own crystal (diamond-type Ge, relaxed in each semilocal method on a dense mesh), or from the vacuum, to the lowest site found in a cell. Any electrons go to or from the middle of that method's gap. A real contact sets another Fermi level, and each eV higher adds the charge × 1 eV, so a negative energy needn't mean that the metal dissolves. A charge is the whole cell's, and needn't be the guest's oxidation state. Its images are corrected by Kumagai and Oba's scheme. Charges from 0 to +3 were tried. A learned potential relaxed over 100 starts in a cell, in its voids and its bonds, and at each charge r²SCAN relaxed the lowest few and some others. The guest replaces no atom, so a slow reaction with the film could end lower. A charge has values only if r²SCAN leaves no loose electron, hole or spin in the film in at least half of the cells, though the film's own bonds may take up or give a pair of electrons. A level under 0 or over the gap lies in a band. Two of the film's atoms count as bonded up to 0.33 Å over their covalent radii's sum, unless both are Si, Ge, B or P and they share two or more N, O or C neighbours. A bond is listed as broken or made only if their distance also changes by over 0.5 Å, and a metal's contacts with metals, Si or Ge aren't listed.", "stablest_charge_at_mid-gap": {"r²SCAN": "0", "r²SCAN+rVV10": "0", "PBEsol": "0", "HSE06": "0", "DD-PBE0": "+1"}, "its_mean_energy_of_solution_eV": {"from_its_crystal": {"r²SCAN": 2.64, "r²SCAN+rVV10": 2.53, "PBEsol": 2.49}, "from_the_free_atom": {"r²SCAN": -1.24, "r²SCAN+rVV10": -1.53, "PBEsol": -1.66, "HSE06": -1.02, "DD-PBE0": -1.2}}, "references'_moments_μB": {"the_free_atom": 2.0}, "mean_charge_levels_over_the_valence_edge_eV": {"r²SCAN": {"+2/+1": 2.38, "+1/0": 2.87}, "r²SCAN+rVV10": {"+2/+1": 2.38, "+1/0": 2.86}, "PBEsol": {"+2/+1": 2.32, "+1/0": 2.42}, "HSE06": {"+2/+1": 3.3, "+1/0": 3.7}, "DD-PBE0": {"+2/+1": 5.11, "+1/0": 5.59}}, "methods_agree_on": {"the_stablest_charge": false, "the_sign_from_its_crystal": true, "the_sign_from_the_free_atom": true}, "by_charge": {"0": {"mean_from_its_crystal_eV": {"r²SCAN": 2.64, "r²SCAN+rVV10": 2.53, "PBEsol": 2.49}, "mean_from_the_free_atom_eV": {"r²SCAN": -1.24, "r²SCAN+rVV10": -1.53, "PBEsol": -1.66, "HSE06": -1.02, "DD-PBE0": -0.91}, "r²SCAN_lowest_sites": {"cell 1": {"from_its_crystal_eV": 3.07, "film's_bonds_changed": {"broken": {"Si–O": 1}}, "neighbours_Å": "O 1.82, Si 2.48", "guest's_Bader_charge_e": 0.9, "cell's_moment_μB": 0, "highest_filled_level": {"over_the_film's_valence_edge_eV": 2.66, "share_on_the_guest": 0.41}, "lowest_empty_level": {"over_the_film's_valence_edge_eV": 5.39, "share_on_the_guest": 0.57}, "atoms_within_3.6_Å_of_the_guest_xyz": "O -1.09 0.67 -1.30; Si -1.43 0.88 1.84; O -1.19 -2.42 0.76; O 1.74 2.24 0.34; Si -1.31 2.22 -1.61; O -1.17 -2.27 -1.79; O -0.59 3.14 -0.46; O -2.17 -0.49 2.35; O 2.11 0.69 2.40; O -0.41 1.43 3.00; Si 2.89 1.43 1.19; Si -2.15 -2.63 -0.55; O 1.52 -2.29 -2.09; O 3.57 0.31 0.25"}, "cell 2": {"from_its_crystal_eV": 2.21, "film's_bonds_changed": {"broken": {"Si–O": 1}}, "neighbours_Å": "O 1.84, O 2.43, Si 2.48", "guest's_Bader_charge_e": 0.9, "cell's_moment_μB": 0, "highest_filled_level": {"over_the_film's_valence_edge_eV": 2.9, "share_on_the_guest": 0.42}, "lowest_empty_level": {"over_the_film's_valence_edge_eV": 6.07, "share_on_the_guest": 0.51}, "atoms_within_3.6_Å_of_the_guest_xyz": "O -0.41 -0.52 -1.71; O 2.00 1.28 -0.52; Si 1.85 -1.64 -0.07; O -0.68 -2.28 1.82; O -2.71 -1.18 0.65; Si -1.54 -1.22 -2.59; O 0.22 2.93 -1.55; O 1.79 -2.46 -1.47; O -1.62 1.41 2.61; O -1.06 3.13 0.73; Si 3.34 0.70 0.26; O 3.33 -0.90 0.01; O 1.75 -2.83 1.07; Si 1.79 2.76 -1.18; Si -2.26 -1.96 1.98"}}}, "+1": {"mean_from_its_crystal_eV": {"r²SCAN": 3.0, "r²SCAN+rVV10": 2.83, "PBEsol": 2.92}, "mean_from_the_free_atom_eV": {"r²SCAN": -0.88, "r²SCAN+rVV10": -1.23, "PBEsol": -1.22, "HSE06": -0.94, "DD-PBE0": -1.2}, "r²SCAN_lowest_sites": {"cell 1": {"from_its_crystal_eV": 3.05, "charge_correction_in_that_eV": 0.41, "film's_bonds_changed": "none", "neighbours_Å": "O 2.22, O 2.22", "guest's_Bader_charge_e": 0.79, "cell's_moment_μB": 1.0, "guest's_Hirshfeld_moment_μB": 0.82, "highest_filled_level": {"over_the_film's_valence_edge_eV": 2.15, "share_on_the_guest": 0.8}, "lowest_empty_level": {"over_the_film's_valence_edge_eV": 4.21, "share_on_the_guest": 0.75}, "atoms_within_3.6_Å_of_the_guest_xyz": "O 0.29 -1.75 -1.34; O -2.22 -0.02 0.07; O 2.64 1.16 1.19; O 0.49 2.42 2.04; O -2.18 -1.31 -2.11; Si -2.99 1.14 0.99; O -1.98 2.26 1.48; Si -0.82 -2.06 -2.55; Si -3.14 -1.11 -0.83; Si 1.80 -2.48 -1.54; O 2.98 1.25 -1.46; Si 1.88 1.75 2.51"}, "cell 2": {"from_its_crystal_eV": 2.94, "charge_correction_in_that_eV": 0.41, "film's_bonds_changed": {"broken": {"Si–O": 1}}, "neighbours_Å": "O 1.76, O 2.37, Si 2.56", "guest's_Bader_charge_e": 1.09, "cell's_moment_μB": 1.0, "guest's_Hirshfeld_moment_μB": 0.45, "highest_filled_level": {"over_the_film's_valence_edge_eV": 0.68, "share_on_the_guest": 0.4}, "lowest_empty_level": {"over_the_film's_valence_edge_eV": 2.24, "share_on_the_guest": 0.44}, "atoms_within_3.6_Å_of_the_guest_xyz": "O -0.56 -0.37 -1.62; O 1.90 1.34 -0.48; Si 1.93 -1.68 -0.08; O -0.74 -2.19 1.80; O -2.73 -1.06 0.64; O 1.70 -2.34 -1.50; Si -1.65 -1.13 -2.57; O -1.12 3.07 0.70; O 3.26 -0.79 0.04; O 0.14 2.97 -1.56; Si 3.27 0.83 0.29; O 1.67 -2.74 1.09; O -1.66 1.44 2.60; Si 1.70 2.83 -1.18; Si -2.32 -1.88 1.98"}}}, "+2": {"mean_from_its_crystal_eV": {"r²SCAN": 3.85, "r²SCAN+rVV10": 3.61, "PBEsol": 3.46}, "mean_from_the_free_atom_eV": {"r²SCAN": -0.03, "r²SCAN+rVV10": -0.44, "PBEsol": -0.69, "HSE06": -0.46, "DD-PBE0": -0.99}, "r²SCAN_lowest_sites": {"cell 1": {"from_its_crystal_eV": 3.94, "charge_correction_in_that_eV": 1.62, "film's_bonds_changed": "none", "neighbours_Å": "O 2.11, O 2.11, O 2.12, O 2.43", "guest's_Bader_charge_e": 1.46, "cell's_moment_μB": 0, "lowest_empty_level": {"over_the_film's_valence_edge_eV": 3.71, "share_on_the_guest": 0.55}, "atoms_within_3.6_Å_of_the_guest_xyz": "O -2.09 -0.14 0.23; O 0.11 0.23 -2.10; O -0.08 2.07 0.43; O -0.67 -1.94 -1.30; O -1.25 -2.45 1.03; O 1.26 -2.72 0.17; Si -0.14 -1.34 -2.70; Si -0.30 -3.03 -0.15; Si 1.31 2.48 1.33; Si -2.65 -1.67 0.77; Si -3.15 1.00 -0.45; O 2.60 2.03 0.50; O 1.25 1.74 2.73; Si -1.36 3.21 0.51; Si 0.39 1.52 -3.17"}, "cell 2": {"from_its_crystal_eV": 3.75, "charge_correction_in_that_eV": 1.52, "film's_bonds_changed": {"broken": {"Si–O": 2}, "made": {"Si–O": 2}}, "neighbours_Å": "O 1.73, O 2.21", "guest's_Bader_charge_e": 1.44, "cell's_moment_μB": 0, "lowest_empty_level": {"over_the_film's_valence_edge_eV": 2.79, "share_on_the_guest": 0.69}, "atoms_within_3.6_Å_of_the_guest_xyz": "O -0.89 -1.22 -0.85; O 1.28 -1.70 0.61; O 0.27 1.25 -2.29; O 1.44 0.01 2.53; Si -1.47 -1.53 -2.33; Si 2.19 -1.27 1.95; O 1.29 2.88 -0.56; Si 0.95 -3.25 0.11; Si 0.42 2.85 -1.95"}}}}, "charges_with_no_value": {"+3": "In r²SCAN a hole lies in the film, or in a new bond between its anions, in most or all of the cells."}, "doubts": ["Some of these results are doubtful; see the notes after them."], "notes_on_the_results": {"doubts": ["No lower charge than the stablest was tried."]}, "run_times": ["the guest's starting places, by geometry alone, 2 runs: 8 to 18 s each on 4 vCPUs (AMD EPYC 9755).", "relaxations with a learned potential, and not DFT, 16 runs (109 atoms): 4 to 23 s each on one shared H100.", "relaxations at each charge, in r²SCAN at the searches' cutoff, in our DFT code, 2 runs (109 atoms): 78 to 97 s each on one H100.", "single points in r²SCAN, then r²SCAN+rVV10, then PBEsol, with the search for lower states, in our DFT code, 8 runs (108 to 109 atoms): 51 to 233 s each on 8 vCPUs (AMD EPYC, AMD EPYC 9755).", "single points in HSE06, then DD-PBE0, with the search for lower states, in our DFT code, 2 runs (108 atoms): 14 to 21 s each on one H200.", "single points in HSE06, then DD-PBE0, with the search for lower states, in our DFT code, 6 runs (109 atoms): 15 to 47 s each on one H100.", "relaxations of the film with the guest taken out, in r²SCAN at the searches' cutoff, in our DFT code, 2 runs (108 atoms): 156 to 214 s each on 4 vCPUs (AMD EPYC 9755).", "single points in r²SCAN, with the search for lower states, in our DFT code (108 atoms): 48 s on 8 vCPUs (AMD EPYC 9755).", "the free atom in r²SCAN, in our DFT code (1 atoms): 193 s on 8 vCPUs (AMD EPYC).", "the free atom in r²SCAN+rVV10, in our DFT code (1 atoms): 156 s on 8 vCPUs (AMD EPYC).", "the free atom in PBEsol, in our DFT code (1 atoms): 48 s on 8 vCPUs (AMD EPYC).", "the free atom in HSE06, in our DFT code (1 atoms): 116 s on 8 vCPUs (AMD EPYC).", "the free atom in DD-PBE0, in our DFT code (1 atoms): 111 s on 8 vCPUs (AMD EPYC).", "the guest's own crystal, relaxed in r²SCAN, in our DFT code (2 atoms): 9 s on 8 vCPUs (AMD EPYC).", "the guest's own crystal, relaxed in r²SCAN+rVV10, in our DFT code (2 atoms): 16 s on 8 vCPUs (AMD EPYC).", "the guest's own crystal, relaxed in PBEsol, in our DFT code (2 atoms): 8 s on 8 vCPUs (AMD EPYC)."]}